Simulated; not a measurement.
{"material": "amorphous GeO₂ on Si₃Ge", "family": "amorphous insulators on silicon, germanium and other cubic channels", "design": {"channel": "Si3Ge", "host": "Ge", "guest": null, "share": 0.3, "nitrogen": 0}, "what": "one periodic stack of amorphous GeO₂ and Si₃Ge(001), with two interfaces", "formula": "Ge67O102Si64", "method": "A stack is periodic, with two abrupt interfaces on Si₃Ge(001), and has no native oxide, interlayer, hydrogen or fixed charge. The insulator has just enough extra anions to take the electrons of the faces' cut bonds. The channel is an unstrained, ordered cell of eight atoms, and not a random alloy. The insulator was melted and quenched between the faces by the learned potential PET-MAD, with every mass set to 25 u, under restraints that keep the channel whole, its back bonds free of anions, the anions apart and the film unpolarised. Then r²SCAN relaxed it for up to about eight steps at one k-point, with the channel's inner planes held, and lined up the two sides by the potentials at their atoms. The insulator's edges are medians over 6 cells of the glass alone, which PET-MAD quenched and r²SCAN relaxed. They are from PBE0 with 1/ε∞ of exact exchange, in one snapshot of PET-MAD's zero-point and 300 K vibrations. The channel's edges are HSE06's at r²SCAN's lattice, with the valence edge raised as spin–orbit coupling raises r²SCAN's. The code is our DFT code, but for the channel's lattice and spin–orbit shift and the glass's ε∞, which are VASP's.", "check_against_measurements": {"summary": "This method failed its check, against internal photoemission from one group on 12 channels and photoemission from seven groups on silicon. Between channels, a change in the insulator's conduction edge over the channel's valence edge was 0.68 eV off (root mean square), where 0.5 was allowed and predicting no change gives 0.70. A change of insulator was 0.69 eV off for electrons, against 0.64, and 0.87 for holes, against 0.92. Without silica, both were about twice as far off as predicting no change. Against internal photoemission, the conduction edges of insulators other than silica lay 0.5 eV too low on silicon, on average, and 0.5 eV too high on germanium. Barriers for holes were 0.7 eV too high on average, and Al₂O₃'s and HfO₂'s on silicon 0.9 to 2.3 eV too high. Nine of the alloy channels weren't compared, SiGe among them. The channel's gap, which the barrier for electrons subtracts, is unchecked, as are the density, the permittivity and the bonds.", "properties": {}}, "caveats": ["The potential feels no long-range field, and it sets where the ions near the interface end up, and so the interface's dipole. Melting eight pairs again in r²SCAN moved their mean barriers by up to 0.7 eV, and the standard errors leave that out.", "A stack has a gap if r²SCAN gives it over 0.3 eV at its one k-point. The others are averaged in, and the mean is unsound if they are the majority.", "By our own rule, a cell is partly crystallised if its cations' strongest Bragg peak is over half a perfect crystal's. Glassy ones have 0.15 to 0.4 of it, and some lie between.", "The hybrid's gaps of these glasses can miss those of real films by about 2 eV either way. Silica's is 9.9 eV against a measured 8.9 (Afanas'ev and Stesmans, 2000)."], "this_stack": {"electron_barrier_ev": 1.492, "hole_barrier_ev": 4.238, "r2scan_gap_at_one_k_point_ev": 0.544}, "mean_of_all_stacks": {"electron_barrier_ev": 1.039, "hole_barrier_ev": 4.691, "percent_with_a_gap": 50.0}, "partly_crystallised": false, "strongest_bragg_peak_of_the_cations": 0.167, "mean_atom_of_the_channel_faces": {"bonds_to_insulator_anions": 2.188, "bonds_to_insulator_cations": 0.0, "bonds_along_the_face": 0.0, "share_with_under_four_bonds": 0.0}, "largest_force_left_ev_angstrom": 0.136, "quench_ps": 14.1, "structure_from_learned_potential": {"lattice_angstrom": [[10.99, 0.0, 0.0], [0.0, 10.99, 0.0], [0.0, 0.0, 33.379]], "sites_fractional": [["Si", 0.9767, 0.9637, 0.4018], ["Si", 0.2553, 0.3109, 0.4324], ["Si", 0.0049, 0.5414, 0.4195], ["Si", 0.2472, 0.7011, 0.4343], ["Si", 0.5329, 0.0206, 0.4155], ["Si", 0.7476, 0.2166, 0.4115], ["Si", 0.4845, 0.4648, 0.4075], ["Si", 0.7692, 0.7701, 0.4075], ["Ge", 0.1163, 0.3812, 0.3797], ["Si", 0.396, 0.1067, 0.3684], ["Ge", 0.139, 0.8507, 0.3731], ["Si", 0.3699, 0.6254, 0.3761], ["Ge", 0.6352, 0.3625, 0.3707], ["Si", 0.8769, 0.1172, 0.3657], ["Ge", 0.6169, 0.8733, 0.3702], ["Si", 0.8783, 0.6293, 0.3695], ["Si", 0.0033, 0.2529, 0.3313], ["Ge", 0.247, 0.9962, 0.331], ["Si", 0.003, 0.7502, 0.3283], ["Ge", 0.2459, 0.5005, 0.3324], ["Si", 0.5016, 0.247, 0.329], ["Ge", 0.7447, 0.9973, 0.3269], ["Si", 0.4914, 0.7443, 0.331], ["Ge", 0.7524, 0.4997, 0.3298], ["Si", 0.1236, 0.1264, 0.2881], ["Si", 0.3764, 0.3736, 0.2881], ["Si", 0.1236, 0.6264, 0.2881], ["Si", 0.3764, 0.8736, 0.2881], ["Si", 0.6236, 0.1264, 0.2881], ["Si", 0.8764, 0.3736, 0.2881], ["Si", 0.6236, 0.6264, 0.2881], ["Si", 0.8764, 0.8736, 0.2881], ["Si", 0.9986, 0.0014, 0.2478], ["Si", 0.2514, 0.2486, 0.2478], ["Si", 0.9986, 0.5014, 0.2478], ["Si", 0.2514, 0.7486, 0.2478], ["Si", 0.4986, 0.0014, 0.2478], ["Si", 0.7514, 0.2486, 0.2478], ["Si", 0.4986, 0.5014, 0.2478], ["Si", 0.7514, 0.7486, 0.2478], ["Ge", 0.1236, 0.3736, 0.2067], ["Si", 0.3764, 0.1264, 0.2067], ["Ge", 0.1236, 0.8736, 0.2067], ["Si", 0.3764, 0.6264, 0.2067], ["Ge", 0.6236, 0.3736, 0.2067], ["Si", 0.8764, 0.1264, 0.2067], ["Ge", 0.6236, 0.8736, 0.2067], ["Si", 0.8764, 0.6264, 0.2067], ["Si", 0.9986, 0.2486, 0.1646], ["Ge", 0.2514, 0.0014, 0.1646], ["Si", 0.9986, 0.7486, 0.1646], ["Ge", 0.2514, 0.5014, 0.1646], ["Si", 0.4986, 0.2486, 0.1646], ["Ge", 0.7514, 0.0014, 0.1646], ["Si", 0.4986, 0.7486, 0.1646], ["Ge", 0.7514, 0.5014, 0.1646], ["Si", 0.1236, 0.1264, 0.1235], ["Si", 0.3764, 0.3736, 0.1235], ["Si", 0.1236, 0.6264, 0.1235], ["Si", 0.3764, 0.8736, 0.1235], ["Si", 0.6236, 0.1264, 0.1235], ["Si", 0.8764, 0.3736, 0.1235], ["Si", 0.6236, 0.6264, 0.1235], ["Si", 0.8764, 0.8736, 0.1235], ["Si", 0.9983, 0.0062, 0.0833], ["Si", 0.2508, 0.2492, 0.083], ["Si", 0.0035, 0.4957, 0.0839], ["Si", 0.2487, 0.749, 0.0807], ["Si", 0.5076, 0.9951, 0.0853], ["Si", 0.7463, 0.2501, 0.0821], ["Si", 0.4932, 0.5055, 0.0828], ["Si", 0.752, 0.7514, 0.0829], ["Ge", 0.1217, 0.3664, 0.0385], ["Si", 0.3921, 0.1295, 0.0486], ["Ge", 0.1258, 0.8884, 0.0415], ["Si", 0.3772, 0.6259, 0.0378], ["Ge", 0.6105, 0.3762, 0.0415], ["Si", 0.8742, 0.1264, 0.0413], ["Ge", 0.6191, 0.867, 0.0408], ["Si", 0.8804, 0.6231, 0.0452], ["Si", 0.9565, 0.2802, 0.0005], ["Ge", 0.2841, 0.9995, 0.0064], ["Si", 0.0007, 0.7984, 0.9936], ["Ge", 0.2632, 0.4831, 0.9952], ["Si", 0.4867, 0.2527, 0.0017], ["Ge", 0.7673, 0.9799, 0.0021], ["Si", 0.475, 0.7732, 0.9972], ["Ge", 0.7518, 0.5005, 0.0047], ["Ge", 0.0733, 0.9155, 0.9173], ["O", 0.3246, 0.2832, 0.5863], ["O", 0.9921, 0.0222, 0.802], ["O", 0.567, 0.1345, 0.6705], ["O", 0.2587, 0.8341, 0.4567], ["Ge", 0.753, 0.9606, 0.7187], ["O", 0.8478, 0.1045, 0.5255], ["O", 0.3595, 0.4801, 0.6202], ["O", 0.6028, 0.97, 0.7373], ["O", 0.4138, 0.4705, 0.529], ["O", 0.5739, 0.3826, 0.6867], ["Ge", 0.877, 0.4309, 0.9239], ["Ge", 0.0918, 0.7268, 0.6476], ["O", 0.8739, 0.9331, 0.5886], ["O", 0.5365, 0.5734, 0.8379], ["O", 0.3926, 0.3498, 0.4191], ["O", 0.1308, 0.9986, 0.5085], ["O", 0.8663, 0.3866, 0.0143], ["Ge", 0.5855, 0.7321, 0.6324], ["O", 0.9351, 0.5075, 0.4614], ["Ge", 0.0149, 0.8863, 0.8271], ["O", 0.3188, 0.7026, 0.77], ["O", 0.8123, 0.3833, 0.879], ["O", 0.1824, 0.8519, 0.8183], ["O", 0.409, 0.765, 0.8745], ["O", 0.7177, 0.5425, 0.5113], ["O", 0.7397, 0.6565, 0.8047], ["Ge", 0.2957, 0.2271, 0.9432], ["O", 0.0108, 0.0501, 0.4391], ["O", 0.5158, 0.6966, 0.5], ["Ge", 0.5211, 0.475, 0.7975], ["O", 0.9325, 0.6074, 0.5452], ["O", 0.9521, 0.1726, 0.606], ["O", 0.5806, 0.6403, 0.6746], ["Ge", 0.4878, 0.2507, 0.695], ["O", 0.5411, 0.1849, 0.9625], ["O", 0.6389, 0.1209, 0.4221], ["O", 0.5154, 0.9727, 0.9135], ["O", 0.1281, 0.3021, 0.6379], ["O", 0.2199, 0.9139, 0.8966], ["O", 0.8073, 0.2179, 0.8138], ["Ge", 0.4801, 0.7602, 0.546], ["O", 0.2871, 0.0793, 0.9596], ["O", 0.3407, 0.2805, 0.6776], ["O", 0.1881, 0.0765, 0.592], ["Ge", 0.2329, 0.8662, 0.5089], ["Ge", 0.0937, 0.1467, 0.6274], ["O", 0.7634, 0.9653, 0.667], ["Ge", 0.5247, 0.5242, 0.7041], ["O", 0.5824, 0.5376, 0.7533], ["O", 0.7113, 0.1343, 0.5962], ["O", 0.0433, 0.2341, 0.4895], ["O", 0.2504, 0.5354, 0.9448], ["Ge", 0.2566, 0.7901, 0.8667], ["O", 0.3714, 0.8735, 0.9885], ["Ge", 0.8345, 0.8634, 0.6337], ["O", 0.0448, 0.0501, 0.9429], ["O", 0.3426, 0.0362, 0.668], ["Ge", 0.8718, 0.5078, 0.5103], ["O", 0.6497, 0.1755, 0.8849], ["O", 0.4598, 0.2135, 0.7443], ["Ge", 0.0837, 0.6542, 0.5497], ["O", 0.7174, 0.7124, 0.4486], ["Ge", 0.1601, 0.5252, 0.9014], ["O", 0.5296, 0.736, 0.9532], ["Ge", 0.2108, 0.8153, 0.7635], ["O", 0.0929, 0.0533, 0.6707], ["O", 0.7398, 0.7427, 0.6212], ["Ge", 0.5778, 0.1805, 0.5744], ["O", 0.1432, 0.5095, 0.7524], ["O", 0.0662, 0.7927, 0.9501], ["O", 0.3646, 0.535, 0.7067], ["O", 0.3221, 0.7739, 0.5434], ["O", 0.869, 0.8599, 0.9897], ["Ge", 0.7882, 0.2301, 0.8659], ["O", 0.2157, 0.8118, 0.6654], ["Ge", 0.296, 0.5498, 0.7536], ["Ge", 0.4998, 0.0051, 0.5109], ["O", 0.228, 0.3779, 0.4746], ["O", 0.7399, 0.0316, 0.9523], ["O", 0.5228, 0.8723, 0.6449], ["Ge", 0.8462, 0.7136, 0.7719], ["O", 0.5567, 0.5058, 0.4478], ["O", 0.5166, 0.6743, 0.5887], ["Ge", 0.1196, 0.107, 0.4708], ["O", 0.0832, 0.7598, 0.7387], ["O", 0.5586, 0.3268, 0.8127], ["Ge", 0.0458, 0.6064, 0.7262], ["O", 0.1176, 0.6917, 0.5986], ["Ge", 0.2797, 0.3442, 0.635], ["O", 0.5666, 0.339, 0.5818], ["Ge", 0.4249, 0.4102, 0.5766], ["O", 0.8701, 0.3602, 0.5293], ["Ge", 0.2162, 0.9599, 0.6848], ["O", 0.1275, 0.1742, 0.869], ["O", 0.3125, 0.6093, 0.4667], ["O", 0.2055, 0.423, 0.8642], ["O", 0.0068, 0.5163, 0.9156], ["Ge", 0.6161, 0.7095, 0.8315], ["O", 0.8694, 0.8734, 0.4193], ["O", 0.8093, 0.8213, 0.7361], ["Ge", 0.0358, 0.1842, 0.9132], ["O", 0.9292, 0.2873, 0.9495], ["Ge", 0.8875, 0.2345, 0.4983], ["O", 0.1678, 0.5223, 0.5385], ["O", 0.9813, 0.6607, 0.0099], ["O", 0.9758, 0.8876, 0.8771], ["O", 0.364, 0.4581, 0.789], ["Ge", 0.5266, 0.8155, 0.9074], ["O", 0.6521, 0.7678, 0.8792], ["O", 0.5593, 0.1489, 0.5226], ["O", 0.1097, 0.642, 0.4299], ["O", 0.3438, 0.0003, 0.5213], ["O", 0.3079, 0.2272, 0.8137], ["O", 0.8989, 0.5879, 0.7442], ["O", 0.957, 0.7554, 0.8072], ["Ge", 0.615, 0.0896, 0.9272], ["O", 0.7674, 0.5077, 0.951], ["O", 0.5055, 0.968, 0.4599], ["O", 0.0752, 0.5907, 0.6752], ["O", 0.3668, 0.3305, 0.9801], ["Ge", 0.6273, 0.6148, 0.4768], ["O", 0.2445, 0.1641, 0.4428], ["O", 0.8057, 0.2585, 0.4541], ["O", 0.5013, 0.0686, 0.8121], ["O", 0.9629, 0.8122, 0.6583], ["Ge", 0.2515, 0.2703, 0.8598], ["Ge", 0.2784, 0.5012, 0.5024], ["O", 0.2414, 0.9493, 0.738], ["O", 0.7425, 0.9677, 0.8098], ["Ge", 0.4818, 0.0237, 0.6444], ["Ge", 0.4569, 0.2129, 0.7958], ["O", 0.4674, 0.0847, 0.596], ["Ge", 0.8511, 0.0869, 0.5778], ["O", 0.9014, 0.1433, 0.8875], ["O", 0.3661, 0.2435, 0.8968], ["Ge", 0.2444, 0.1489, 0.547], ["O", 0.8317, 0.0858, 0.7396], ["O", 0.5655, 0.8969, 0.5431], ["O", 0.1471, 0.284, 0.9393], ["Ge", 0.8455, 0.0791, 0.7917], ["Ge", 0.5926, 0.9592, 0.7897], ["O", 0.1018, 0.7713, 0.5162], ["O", 0.1673, 0.6633, 0.8744], ["O", 0.5353, 0.8183, 0.8037]]}, "structure_after_r2scan": {"lattice_angstrom": [[10.99, 0.0, 0.0], [0.0, 10.99, 0.0], [0.0, 0.0, 33.379]], "sites_fractional": [["Si", 0.9664, 0.9604, 0.4016], ["Si", 0.2487, 0.3177, 0.4284], ["Si", 0.0003, 0.5467, 0.4157], ["Si", 0.2363, 0.718, 0.4289], ["Si", 0.5277, 0.0242, 0.4153], ["Si", 0.7388, 0.2227, 0.4108], ["Si", 0.4778, 0.4661, 0.4053], ["Si", 0.7615, 0.7642, 0.4045], ["Ge", 0.1107, 0.3873, 0.3774], ["Si", 0.3922, 0.1076, 0.3679], ["Ge", 0.1331, 0.8548, 0.3734], ["Si", 0.3687, 0.6295, 0.3757], ["Ge", 0.6322, 0.3669, 0.3697], ["Si", 0.8746, 0.1216, 0.3679], ["Ge", 0.611, 0.8762, 0.3696], ["Si", 0.8748, 0.6307, 0.3661], ["Si", 0.001, 0.2522, 0.331], ["Ge", 0.2452, 0.9957, 0.3307], ["Si", 0.0038, 0.7515, 0.3273], ["Ge", 0.2468, 0.503, 0.3317], ["Si", 0.5011, 0.2469, 0.3287], ["Ge", 0.7455, 0.9995, 0.3276], ["Si", 0.4904, 0.7443, 0.3301], ["Ge", 0.7513, 0.4989, 0.3281], ["Si", 0.1236, 0.1264, 0.2881], ["Si", 0.3764, 0.3736, 0.2881], ["Si", 0.1236, 0.6264, 0.2881], ["Si", 0.3764, 0.8736, 0.2881], ["Si", 0.6236, 0.1264, 0.2881], ["Si", 0.8764, 0.3736, 0.2881], ["Si", 0.6236, 0.6264, 0.2881], ["Si", 0.8764, 0.8736, 0.2881], ["Si", 0.9986, 0.0014, 0.2478], ["Si", 0.2514, 0.2486, 0.2478], ["Si", 0.9986, 0.5014, 0.2478], ["Si", 0.2514, 0.7486, 0.2478], ["Si", 0.4986, 0.0014, 0.2478], ["Si", 0.7514, 0.2486, 0.2478], ["Si", 0.4986, 0.5014, 0.2478], ["Si", 0.7514, 0.7486, 0.2478], ["Ge", 0.1236, 0.3736, 0.2067], ["Si", 0.3764, 0.1264, 0.2067], ["Ge", 0.1236, 0.8736, 0.2067], ["Si", 0.3764, 0.6264, 0.2067], ["Ge", 0.6236, 0.3736, 0.2067], ["Si", 0.8764, 0.1264, 0.2067], ["Ge", 0.6236, 0.8736, 0.2067], ["Si", 0.8764, 0.6264, 0.2067], ["Si", 0.9986, 0.2486, 0.1646], ["Ge", 0.2514, 0.0014, 0.1646], ["Si", 0.9986, 0.7486, 0.1646], ["Ge", 0.2514, 0.5014, 0.1646], ["Si", 0.4986, 0.2486, 0.1646], ["Ge", 0.7514, 0.0014, 0.1646], ["Si", 0.4986, 0.7486, 0.1646], ["Ge", 0.7514, 0.5014, 0.1646], ["Si", 0.1236, 0.1264, 0.1235], ["Si", 0.3764, 0.3736, 0.1235], ["Si", 0.1236, 0.6264, 0.1235], ["Si", 0.3764, 0.8736, 0.1235], ["Si", 0.6236, 0.1264, 0.1235], ["Si", 0.8764, 0.3736, 0.1235], ["Si", 0.6236, 0.6264, 0.1235], ["Si", 0.8764, 0.8736, 0.1235], ["Si", 0.0025, 0.0027, 0.0831], ["Si", 0.2505, 0.2489, 0.083], ["Si", 0.0022, 0.4965, 0.0839], ["Si", 0.2483, 0.7492, 0.08], ["Si", 0.5059, 0.9975, 0.0865], ["Si", 0.7457, 0.2493, 0.0821], ["Si", 0.4936, 0.503, 0.0834], ["Si", 0.7528, 0.7529, 0.0838], ["Ge", 0.1209, 0.3658, 0.0387], ["Si", 0.3874, 0.1241, 0.0486], ["Ge", 0.1254, 0.8854, 0.0386], ["Si", 0.3795, 0.6235, 0.0385], ["Ge", 0.606, 0.372, 0.0415], ["Si", 0.8764, 0.1237, 0.0427], ["Ge", 0.623, 0.8742, 0.0437], ["Si", 0.878, 0.625, 0.0456], ["Si", 0.9488, 0.2831, 0.003], ["Ge", 0.2886, 0.9926, 0.0042], ["Si", 0.9995, 0.7935, 0.9906], ["Ge", 0.2631, 0.4779, 0.9968], ["Si", 0.4826, 0.2462, 0.002], ["Ge", 0.7725, 0.9789, 0.0029], ["Si", 0.486, 0.7727, 0.0019], ["Ge", 0.7481, 0.4987, 0.0074], ["Ge", 0.1066, 0.8703, 0.9092], ["O", 0.3249, 0.2957, 0.585], ["O", 0.9734, 0.0365, 0.7999], ["O", 0.5504, 0.1332, 0.6715], ["O", 0.2436, 0.8464, 0.4558], ["Ge", 0.7308, 0.9683, 0.7193], ["O", 0.8498, 0.1179, 0.5221], ["O", 0.3562, 0.4934, 0.619], ["O", 0.5825, 0.9593, 0.7398], ["O", 0.3968, 0.4973, 0.5283], ["O", 0.5698, 0.3844, 0.6869], ["Ge", 0.871, 0.422, 0.9289], ["Ge", 0.0745, 0.729, 0.6416], ["O", 0.8676, 0.9596, 0.5894], ["O", 0.5492, 0.5759, 0.8378], ["O", 0.3848, 0.348, 0.4117], ["O", 0.1405, 0.0295, 0.5075], ["O", 0.8682, 0.3924, 0.0211], ["Ge", 0.5737, 0.7426, 0.6299], ["O", 0.9241, 0.5054, 0.4553], ["Ge", 0.0255, 0.8993, 0.82], ["O", 0.318, 0.7363, 0.753], ["O", 0.8121, 0.3792, 0.8827], ["O", 0.1749, 0.8965, 0.8015], ["O", 0.4203, 0.7156, 0.8987], ["O", 0.7093, 0.5275, 0.5068], ["O", 0.7335, 0.676, 0.8016], ["Ge", 0.2871, 0.2224, 0.9432], ["O", 0.0054, 0.019, 0.4439], ["O", 0.5204, 0.7042, 0.4968], ["Ge", 0.5189, 0.4931, 0.795], ["O", 0.9158, 0.6381, 0.5329], ["O", 0.9504, 0.2051, 0.5981], ["O", 0.5822, 0.6401, 0.6693], ["Ge", 0.4781, 0.2563, 0.6948], ["O", 0.5449, 0.1831, 0.9636], ["O", 0.634, 0.1235, 0.4219], ["O", 0.5262, 0.9589, 0.9174], ["O", 0.1261, 0.3172, 0.635], ["O", 0.2495, 0.8859, 0.8897], ["O", 0.7956, 0.2218, 0.8173], ["Ge", 0.4761, 0.7617, 0.5427], ["O", 0.3046, 0.0735, 0.958], ["O", 0.3344, 0.2887, 0.6758], ["O", 0.1754, 0.0929, 0.5838], ["Ge", 0.2304, 0.8808, 0.508], ["Ge", 0.0884, 0.1669, 0.62], ["O", 0.7455, 0.9761, 0.6672], ["Ge", 0.5236, 0.5309, 0.7014], ["O", 0.5813, 0.5524, 0.7501], ["O", 0.7126, 0.1672, 0.593], ["O", 0.0317, 0.2457, 0.4752], ["O", 0.245, 0.5048, 0.9459], ["Ge", 0.3012, 0.7495, 0.8599], ["O", 0.3787, 0.8654, 0.9889], ["Ge", 0.8208, 0.8825, 0.6325], ["O", 0.068, 0.0079, 0.9363], ["O", 0.3185, 0.0513, 0.6513], ["Ge", 0.8668, 0.516, 0.5048], ["O", 0.651, 0.17, 0.8874], ["O", 0.4418, 0.2129, 0.7428], ["Ge", 0.0676, 0.6718, 0.5442], ["O", 0.7108, 0.6937, 0.4434], ["Ge", 0.1443, 0.5261, 0.9045], ["O", 0.5725, 0.7403, 0.9638], ["Ge", 0.2009, 0.8436, 0.7531], ["O", 0.0737, 0.0639, 0.6601], ["O", 0.7224, 0.7703, 0.6153], ["Ge", 0.5759, 0.1996, 0.5708], ["O", 0.143, 0.535, 0.7497], ["O", 0.0682, 0.7713, 0.9488], ["O", 0.3644, 0.538, 0.704], ["O", 0.3188, 0.7748, 0.5383], ["O", 0.868, 0.8562, 0.9884], ["Ge", 0.7896, 0.2273, 0.8696], ["O", 0.1984, 0.8255, 0.65], ["Ge", 0.2953, 0.5785, 0.7497], ["Ge", 0.4997, 0.0112, 0.5108], ["O", 0.2353, 0.3854, 0.4711], ["O", 0.7474, 0.0376, 0.9545], ["O", 0.5009, 0.8769, 0.6446], ["Ge", 0.8427, 0.7281, 0.7691], ["O", 0.5358, 0.4955, 0.449], ["O", 0.5073, 0.6793, 0.5864], ["Ge", 0.1111, 0.1131, 0.4645], ["O", 0.075, 0.78, 0.7285], ["O", 0.5538, 0.3409, 0.8059], ["Ge", 0.0404, 0.624, 0.7228], ["O", 0.0888, 0.663, 0.5952], ["Ge", 0.2783, 0.356, 0.6333], ["O", 0.5603, 0.3581, 0.5749], ["Ge", 0.4162, 0.4267, 0.5741], ["O", 0.8862, 0.3727, 0.5264], ["Ge", 0.1992, 0.9705, 0.6719], ["O", 0.1383, 0.1561, 0.8647], ["O", 0.3097, 0.6249, 0.4609], ["O", 0.1706, 0.4157, 0.867], ["O", 0.9977, 0.5132, 0.925], ["Ge", 0.6218, 0.7172, 0.8353], ["O", 0.8599, 0.867, 0.4173], ["O", 0.8038, 0.8336, 0.7325], ["Ge", 0.051, 0.1402, 0.9086], ["O", 0.9099, 0.2852, 0.9557], ["Ge", 0.8843, 0.2481, 0.4943], ["O", 0.1426, 0.5428, 0.5257], ["O", 0.9778, 0.6595, 0.0105], ["O", 0.9978, 0.8867, 0.8707], ["O", 0.3604, 0.4969, 0.7884], ["Ge", 0.5415, 0.7982, 0.915], ["O", 0.666, 0.7654, 0.883], ["O", 0.5605, 0.1557, 0.5197], ["O", 0.102, 0.6458, 0.4294], ["O", 0.344, 0.0061, 0.5229], ["O", 0.3055, 0.2576, 0.8127], ["O", 0.8938, 0.6029, 0.7407], ["O", 0.9596, 0.7683, 0.801], ["Ge", 0.6173, 0.0821, 0.9293], ["O", 0.7553, 0.4986, 0.9543], ["O", 0.4974, 0.9723, 0.4597], ["O", 0.0679, 0.5989, 0.6719], ["O", 0.3595, 0.3206, 0.9815], ["Ge", 0.618, 0.6057, 0.4741], ["O", 0.235, 0.1694, 0.4363], ["O", 0.7867, 0.2735, 0.4538], ["O", 0.4922, 0.0825, 0.8121], ["O", 0.9457, 0.8135, 0.6536], ["Ge", 0.2426, 0.276, 0.8595], ["Ge", 0.2703, 0.5194, 0.4965], ["O", 0.2335, 0.9686, 0.7229], ["O", 0.728, 0.9714, 0.8102], ["Ge", 0.4701, 0.0317, 0.6405], ["Ge", 0.4499, 0.2251, 0.7943], ["O", 0.4766, 0.0932, 0.5922], ["Ge", 0.8483, 0.11, 0.5747], ["O", 0.9035, 0.1378, 0.8903], ["O", 0.355, 0.2569, 0.8977], ["Ge", 0.2439, 0.1566, 0.5395], ["O", 0.797, 0.0991, 0.7407], ["O", 0.5621, 0.8988, 0.5417], ["O", 0.1298, 0.2511, 0.9403], ["Ge", 0.8266, 0.0863, 0.7923], ["Ge", 0.5762, 0.962, 0.7928], ["O", 0.0914, 0.8116, 0.5225], ["O", 0.1623, 0.6673, 0.884], ["O", 0.5239, 0.8271, 0.8137]]}, "definitions": "The barrier for holes is the channel's valence edge less the insulator's, and that for electrons is the insulator's conduction edge less the channel's. By our own rule, the glass's valence edge passes over one filled level for every 20 anions, which in oxides usually puts it 0.2 to 0.7 eV under the highest, and with nitrogen can put it further. Its conduction edge passes over up to as many empty levels that are spread over fewer than ten atoms.", "run_times": ["r²SCAN and HSE06 on the channel's crystal in our DFT code (8 atoms): 120 s on 16 vCPUs (Intel Xeon).", "melt, quench and vibrations of the glass with PET-MAD, 6 runs (114 atoms): 2,234 to 2,953 s each on 4 vCPUs (AMD EPYC).", "r²SCAN relaxation of the glass in our DFT code, 6 runs (114 atoms): 148 to 634 s each on 16 vCPUs (AMD EPYC, Intel Xeon).", "levels of the glass in our DFT code, once with HSE06 and twice with dielectric-dependent PBE0, 6 runs (114 atoms): 408 to 4,064 s each on 16 vCPUs (AMD EPYC, Intel Xeon).", "melt and quench of the insulator on the channel with PET-MAD, 10 runs (233 atoms): 774 to 1,993 s each on 16 vCPUs (AMD EPYC, Intel Xeon).", "r²SCAN relaxation of the stack in our DFT code, 10 runs (233 atoms): 230 to 455 s each on 16 vCPUs (AMD EPYC, Intel Xeon)."]}